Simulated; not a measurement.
{"formula": "Ti3NbIn2N2", "space_group": "P3m1", "property": "magnetic moments under pressure", "method": {"name": "r²SCAN, from cells of slightly less and more volume with the shape and atoms relaxed, at 0 K", "program": "dft", "known_error": "In our tests of r²SCAN on three strongly magnetic metals, the net moment's fall with pressure was within 12% of the measured one in two of them, but three times too small in YFe₂, and in 29 crystals whose d ln m/d ln V was 1 or more, another meta-GGA found no magnetic order in half, and typically differed by a factor of two in the rest."}, "caution": "The crystal's structure or ground state is in some doubt; see the notes after the results.", "values": {"log_moment_slope_with_log_volume": null, "hydrostatic_bulk_modulus_GPa": null}, "structure": {"cell": {"a": 3.085, "c": 14.154}, "sites": [["Ti", "1a", 0, 0, 0], ["Ti", "1a", 0, 0, 0.3374], ["Ti", "1b", "1/3", "2/3", 0.4939], ["Nb", "1b", "1/3", "2/3", 0.8346], ["In", "1a", 0, 0, 0.6623], ["In", "1b", "1/3", "2/3", 0.1689], ["N", "1c", "2/3", "1/3", 0.4154], ["N", "1c", "2/3", "1/3", 0.9263]], "relaxed_in": "r²SCAN", "starting_structure": "a calculated one, made by putting other elements into a structure from the Materials Project or the Crystallography Open Database and relaxing it with the learned potential PET-OMat"}, "ground_state": {"method": "r²SCAN", "program": "dft", "energy_above_hull_meV_per_atom": 36, "magnetic_order": "ferromagnetic", "kind_of_order_is_decided_in_this_method": false}, "notes_on_the_results": {"notes": ["Under pressure the cell's shape doesn't follow smoothly, so the numbers that follow may be far off, and don't count as results. With 2% less and more volume (steps of 0.02 in ln V), and the shape and atoms relaxed, in the same magnetic order, the pressure changes by +3.10 and −2.71 GPa, which is a bulk modulus of 145 GPa. Each 1% of volume changes a by 0.43% and c by 0.15%. The moments are too weak for a slope, at 0.033 μB per atom. From the squeezed cell to the stretched one, the integral of the spin density's size is 0.000, 0.033 and 0.000 μB per atom.", "The remaining notes are on the crystal's structure and ground state.", "The magnetic order is undecided, since the lowest states are too close to rank with confidence. DFT often gives a metal weak moments that the real one lacks, so this one's may not be real."]}, "run_times": {"this_property": ["r²SCAN relaxation in a fixed cell, 12 runs (8 atoms, 972 k-points, spin-polarised): from 25 s (4 steps) to 70 s (7 steps) on 16 vCPUs, summing to 8.0 min."]}}